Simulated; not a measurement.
{"material": "ErAu on c-BN(001)", "family": "contacts to nitride semiconductors", "design": {"semiconductor": "c-BN", "face": "(001)", "contact": "ErAu"}, "name": "ErAu on c-BN(001)", "semiconductor": "c-BN", "semiconductor_face": "(001)", "contact": "ErAu", "contact_structure": "relaxed from COD 1510124", "contact_space_group": "Pm-3m", "spin": "none, so any magnetic order is left out", "terminating_element": null, "segregated_element": null, "method": "Periodic cells of alternating semiconductor and contact, each with two interfaces and its own orientation of the contact, which takes the strain. The learned potential PET-MAD chose each cell's endings and arrangement. Our DFT code then relaxed all but the semiconductor's middle in r²SCAN (PAW, 480 eV). A barrier joins r²SCAN's Fermi level to the bulk's HSE06 band edges through the electrostatic potential in that middle, with spin–orbit coupling in the valence edge. It and the interface energy are means of the cell's two interfaces. The interface energy is against the bulk semiconductor and the strained contact, whose strain energy is the learned potential's, at the chemical potentials given, which are in the middle of any range that is left free, and against the pure element for any added atoms. That with no reservoir has each cell at the potentials that favour it least, of those that the two crystals allow. A relaxation has settled once its forces are under 0.12 eV/Å and the next step promises under 0.03 eV, or once they are under 0.35 eV/Å and two steps have gained under 0.03 eV.", "check_against_measurements": {"summary": "This method failed its comparison with measurements on such contacts. Against published electron barriers of 13 contacts on GaN and AlN, it was 1.16 eV off (root mean square), though studies of n-type and p-type layers differ by more than that among themselves. Within one study, the difference between two contacts was 1.00 eV off, which is worse than the 0.42 eV of predicting none. AlGaN₂, BN, most compounds and interface energies are unchecked. That comparison came before the search was made to favour stoichiometric faces, and a rerun of most of its cases was still worse than predicting none. The calculated gaps of GaN and AlN are 3.15 and 5.61 eV, against a measured 3.43 (Liu et al., MRS Proceedings) and 6.02 (Physical Review B 82, 075208, 2010). So these values are this method's, and aren't known to be a real contact's.", "properties": {}}, "known_limit": "Where our DFT code holds a lanthanide's 4f shell in the core, it uses pslibrary's PAW files with an added f projector. That projector was set by agreement with VASP, so a repeat in VASP isn't wholly independent.", "notes": ["with one cell, the barrier is that of the arrangement found, and another search could give a different one", "the 4f electrons of Er are held in the core, as for a trivalent atom", "every interface is clean and at 0 K; the search lets the outer 3 to 4 Å of each crystal mix, which for a reactive metal can take up most or all of the contact, as that may be only 11 Å thick", "the search is short and can miss the lowest arrangement, and the barriers have no image lowering or band bending", "the k-mesh is shifted to leave out the zone's centre, so states at a band's very edge aren't sampled; a negative barrier means that the Fermi level lies in the band, and its size is rough", "VASP supplied the band edges' small steps from the k-mesh to the true extrema, and the spin–orbit shift", "the learned potential was given Y in place of Er", "in choosing the cells, any more or less N than a stoichiometric face has was priced at whichever end of the semiconductor's range of chemical potentials favours it least"], "electron_barrier_eV": 3.13, "hole_barrier_eV": 2.65, "hse06_band_gap_eV": 5.78, "interface_energy_J_per_m2": 2.23, "interface_energy_with_no_reservoir_J_per_m2": 3.64, "values_are": "means over the cells", "cells_without_a_result": 0, "barrier_standard_error_eV": 0.27, "barrier_standard_error_is": "from the 0.27 eV by which such a contact's cells usually scatter", "chemical_potentials_against_the_elements_eV": {"B": -1.32, "N": -1.32, "Er": -0.97, "Au": -0.97}, "cells": [{"contact_face": "(100)", "contact_strains_percent": [2.2, 2.2], "area_angstrom2": 26.1, "formula": "Au8B36Er10N38", "electron_barrier_eV": 3.13, "hole_barrier_eV": 2.65, "interface_energy_J_per_m2": 2.23, "k_mesh": [6, 6, 1], "largest_force_eV_per_angstrom": 0.334, "relaxation_settled": true, "thickest_mixed_layer_angstrom": 0.0, "contact_atoms": 18, "contact_atoms_over_3.6_angstrom_from_the_semiconductors": 14, "structure_from_the_learned_potential": {"lattice_angstrom": [[5.11, 0.0, 0.0], [0.0, 5.11, 0.0], [-1.265, 1.278, 33.675]], "species": ["Au", "Au", "Er", "Er", "N", "N", "N", "B", "B", "B", "B", "N", "N", "N", "N", "B", "B", "B", "B", "N", "N", "N", "N", "B", "B", "B", "B", "N", "N", "N", "N", "B", "B", "B", "B", "N", "N", "N", "N", "B", "B", "B", "B", "N", "N", "N", "N", "B", "B", "B", "B", "N", "N", "N", "N", "B", "B", "B", "B", "N", "N", "N", "N", "B", "B", "B", "B", "N", "N", "N", "N", "B", "B", "B", "B", "N", "N", "N", "Er", "Er", "Au", "Au", "Er", "Er", "Au", "Au", "Er", "Er", "Au", "Au", "Er", "Er"], "cartesian_positions_angstrom": [[2.582, 3.873, -11.596], [5.082, 1.241, -11.594], [0.068, 3.756, -9.623], [2.484, 1.348, -9.622], [3.832, 2.554, -8.171], [1.276, 2.556, -8.146], [1.279, 0.0, -8.086], [2.55, 2.6, -7.332], [0.004, 2.51, -7.33], [0.263, 0.002, -7.054], [2.291, 5.107, -7.052], [5.098, 3.832, -6.326], [2.567, 1.276, -6.324], [5.093, 1.269, -6.325], [2.571, 3.838, -6.324], [3.828, 1.271, -5.408], [3.838, 3.838, -5.408], [1.281, 1.289, -5.388], [1.275, 3.82, -5.388], [3.832, 2.554, -4.519], [1.277, 2.554, -4.513], [1.277, -0.001, -4.512], [3.832, -0.001, -4.51], [2.562, 2.556, -3.602], [2.559, 0.0, -3.601], [5.105, 2.555, -3.602], [5.106, 0.0, -3.601], [2.555, 3.832, -2.71], [2.555, 1.278, -2.71], [5.11, 3.832, -2.71], [5.11, 1.278, -2.71], [3.832, 1.278, -1.807], [3.832, 3.832, -1.807], [1.278, 1.278, -1.807], [1.278, 3.832, -1.807], [3.832, 2.555, -0.903], [3.832, 5.11, -0.903], [1.278, 2.555, -0.903], [1.278, 5.11, -0.903], [0.0, 0.0, 0.0], [0.0, 2.555, 0.0], [2.555, 0.0, 0.0], [2.555, 2.555, 0.0], [0.0, 1.278, 0.903], [0.0, 3.832, 0.903], [2.555, 1.278, 0.903], [2.555, 3.832, 0.903], [1.278, 3.832, 1.807], [1.278, 1.278, 1.807], [3.832, 3.832, 1.807], [3.832, 1.278, 1.807], [1.278, 5.11, 2.71], [1.278, 2.555, 2.71], [3.832, 5.11, 2.71], [3.832, 2.555, 2.71], [2.556, 2.553, 3.601], [2.556, 0.005, 3.601], [0.0, 2.55, 3.602], [0.001, 0.008, 3.602], [2.555, 1.278, 4.508], [2.555, 3.833, 4.51], [5.11, 3.834, 4.512], [5.11, 1.278, 4.518], [1.266, 3.829, 5.387], [3.846, 3.835, 5.388], [3.827, 1.273, 5.406], [1.285, 1.283, 5.406], [1.287, 0.016, 6.322], [3.826, 2.539, 6.323], [1.28, 2.543, 6.324], [3.833, 0.013, 6.324], [2.553, 4.844, 7.052], [2.559, 2.821, 7.053], [5.067, 2.558, 7.333], [0.047, 5.107, 7.332], [2.555, 3.833, 8.085], [0.001, 3.832, 8.146], [0.003, 1.277, 8.172], [3.913, 5.035, 9.628], [1.206, 2.623, 9.628], [1.318, 0.034, 11.602], [3.804, 2.526, 11.602], [1.268, 2.572, 13.258], [3.86, -0.02, 13.259], [3.797, 2.51, 15.025], [1.326, 0.049, 15.025], [1.273, 2.569, 16.84], [3.854, -0.016, 16.84], [3.8, 2.508, 18.658], [1.326, 0.05, 18.658], [1.274, 2.574, 20.421], [3.861, -0.022, 20.421]]}, "structure_relaxed_in_r2scan": {"lattice_angstrom": [[5.11, 0.0, 0.0], [0.0, 5.11, 0.0], [-1.274, 1.272, 33.152]], "species": ["Au", "Au", "Er", "Er", "N", "N", "N", "B", "B", "B", "B", "N", "N", "N", "N", "B", "B", "B", "B", "N", "N", "N", "N", "B", "B", "B", "B", "N", "N", "N", "N", "B", "B", "B", "B", "N", "N", "N", "N", "B", "B", "B", "B", "N", "N", "N", "N", "B", "B", "B", "B", "N", "N", "N", "N", "B", "B", "B", "B", "N", "N", "N", "N", "B", "B", "B", "B", "N", "N", "N", "N", "B", "B", "B", "B", "N", "N", "N", "Er", "Er", "Au", "Au", "Er", "Er", "Au", "Au", "Er", "Er", "Au", "Au", "Er", "Er"], "cartesian_positions_angstrom": [[2.587, 3.884, -11.572], [5.091, 1.224, -11.573], [0.09, 3.764, -9.522], [2.49, 1.334, -9.513], [3.839, 2.554, -8.174], [1.285, 2.554, -8.147], [1.28, 0.003, -8.162], [2.561, 2.607, -7.316], [0.007, 2.5, -7.317], [0.228, 0.005, -7.112], [2.334, 5.107, -7.11], [5.117, 3.837, -6.327], [2.571, 1.271, -6.323], [5.111, 1.264, -6.322], [2.563, 3.846, -6.327], [3.836, 1.27, -5.42], [3.845, 3.837, -5.433], [1.289, 1.286, -5.404], [1.283, 3.822, -5.399], [3.839, 2.559, -4.521], [1.285, 2.552, -4.512], [1.284, 0.0, -4.507], [3.841, -0.007, -4.513], [2.567, 2.555, -3.611], [2.564, -0.0, -3.611], [5.112, 2.555, -3.611], [5.116, 0.001, -3.609], [2.555, 3.832, -2.71], [2.555, 1.278, -2.71], [5.11, 3.832, -2.71], [5.11, 1.278, -2.71], [3.832, 1.278, -1.807], [3.832, 3.832, -1.807], [1.278, 1.278, -1.807], [1.278, 3.832, -1.807], [3.832, 2.555, -0.903], [3.832, 5.11, -0.903], [1.278, 2.555, -0.903], [1.278, 5.11, -0.903], [0.0, 0.0, 0.0], [0.0, 2.555, 0.0], [2.555, 0.0, 0.0], [2.555, 2.555, 0.0], [0.0, 1.278, 0.903], [0.0, 3.832, 0.903], [2.555, 1.278, 0.903], [2.555, 3.832, 0.903], [1.278, 3.832, 1.807], [1.278, 1.278, 1.807], [3.832, 3.832, 1.807], [3.832, 1.278, 1.807], [1.278, 5.11, 2.71], [1.278, 2.555, 2.71], [3.832, 5.11, 2.71], [3.832, 2.555, 2.71], [2.556, 2.556, 3.609], [2.554, 0.007, 3.611], [-0.0, 2.548, 3.611], [0.0, 0.015, 3.612], [2.549, 1.283, 4.517], [2.556, 3.835, 4.504], [5.107, 3.836, 4.505], [5.113, 1.282, 4.532], [1.267, 3.835, 5.397], [3.841, 3.836, 5.402], [3.822, 1.272, 5.43], [1.285, 1.285, 5.441], [1.291, 0.001, 6.334], [3.818, 2.553, 6.329], [1.277, 2.562, 6.332], [3.828, 0.003, 6.331], [2.552, 4.882, 7.119], [2.558, 2.775, 7.119], [5.053, 2.55, 7.328], [0.053, 5.107, 7.326], [2.556, 3.828, 8.17], [-0.002, 3.829, 8.155], [-0.001, 1.273, 8.186], [3.89, 5.032, 9.522], [1.211, 2.635, 9.527], [1.329, 0.014, 11.582], [3.788, 2.533, 11.582], [1.261, 2.563, 13.088], [3.858, -0.016, 13.084], [3.803, 2.524, 14.877], [1.32, 0.021, 14.878], [1.275, 2.56, 16.583], [3.851, -0.015, 16.579], [3.81, 2.51, 18.291], [1.318, 0.033, 18.291], [1.271, 2.573, 20.079], [3.858, -0.029, 20.074]]}}], "notes_on_the_results": {"notes": ["the search could add or remove atoms at the chemical potentials given, as if from a reservoir, and the interface energy includes what that gained; had the two crystals been their only source, with pure elements left over, the same cells would give 3.64 J/m², or less if those elements reacted in turn"]}, "run_times": ["structure search with the learned potential PET-MAD (92 atoms): 492 s on 16 vCPUs (Intel Xeon).", "r²SCAN relaxation in our DFT code (92 atoms): 259 s on 16 vCPUs (AMD EPYC).", "r²SCAN single point in our DFT code (92 atoms): 250 s on 16 vCPUs (AMD EPYC)."]}